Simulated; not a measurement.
{"film": "amorphous In–Ga–Zn oxide (In:Ga:Zn = 3:1:2)", "defect": "one added H", "method": "Plane-wave PAW DFT in VASP 6.6.1, with the potentials In_d, Ga_d_GW, Zn, O and H, at 450 eV, in a periodic amorphous cell of about 72 metal atoms, made self-consistent at the one k-point (¼, ¼, ¼). Each run begins with a rough one in PBEsol, which in a charged cell gives a BRMIX warning, as it starts from neutral atoms. Every run is a single point at a structure that r²SCAN relaxed in our DFT code, in a cell that a learned potential had quenched. A defect's structure is a minimum from a search about one site. It needn't be the lowest there, nor its charge the stable one. The cell has one defect for about 100 O, and a uniform background cancels any charge. Its O are matched to the perfect film's by the least movement, which also names any vacant site, and a distance from the defect is from the nearest of that site and its H. r²SCAN and LAK are meta-GGAs, and HSE06 is a screened hybrid. A shift is a core electron's binding energy, as XPS sees it, less its element's mean in the perfect cell. An initial-state shift has no hole, and is that of the depth of r²SCAN's 1s level, for the metals too. A shift with the hole comes from the cost in total energy of taking an electron from one atom's O 1s, In 3d, Ga 2p or Zn 2p shell and out of the cell, while the valence electrons relax, without spin, and the atoms and the other core electrons are held. That cost less the 1s level's depth is set against its mean over eight O, or two atoms of that metal, drawn at random from the perfect cell, and the difference is added to the initial-state shift. A defect's cell is aligned with the perfect one on the levels of the half of the atoms that lie furthest from the defect. The atoms described are any hydroxyl's O, the nearest metal to any H on metal and, where electrons are trapped, the nearby metal or pair of metals whose spheres gain most s electrons in r²SCAN. Beside an H, those must also match the metals that hold the electrons in our DFT code. If that leaves no O or no metal, the most changed one is added, which is that within 4 Å whose 1s level the defect moves most, up or down. In, Ga and Zn count as bonded to O within 2.65, 2.35 and 2.5 Å, and to H within 2.45, 2.2 and 2.25, and H to O within 1.3.", "film's_making": "The film is modelled by 7 cubic, periodic and stoichiometric cells of 168 atoms, with no surface and no hydrogen of their own. A learned potential cooled each from a melt, at 10 K/ps from 1,900 to 700 K, at no pressure. 1 more of this film's cells was dropped for beginning to crystallise. r²SCAN relaxed the cells to zero pressure, though a cube keeps a shear stress of about 1 GPa, and aged them: it put a vacancy (neutral, and +2) or a proton at each O, or a hydride beside each metal atom, relaxed, undid that and relaxed again, and kept any form that was over 0.04 eV lower with no O–O or metal–metal bond. A wider search can still find lower ones. A sputtered or ALD film isn't made so, and its structure may differ.", "known_errors": "An initial-state shift can have the wrong sign beside a defect: in our first 450 or so defects, r²SCAN's hole added 0.4 to 1.0 eV at a hydroxyl, and took 0.3 to 1.0 eV from a metal with trapped electrons, 0.2 ± 0.1 from a hydride's metal and 0.1 ± 0.2 from an O beside a vacancy. Beside a charged defect that was alone, with no free carriers, the shifts would be roughly 0.2 eV higher for each positive charge and lower for each negative one, which can be 100% of them, and that isn't added. The few drawn atoms leave the zero of the shifts with a hole unsure by about 0.04 eV, or 8% of a shift of 0.5 eV. In five defects' cells, a cutoff of 600 eV or four k-points moved r²SCAN's shifts by at most 0.01 eV, or 2% of their mean size. Between gases, such shifts were within about 5% of those of PySCF with all electrons, though each metal had only two or three gases. No larger cell was tried, and no second code has repeated a film.", "lab_check": "Against hydroxyls' measured O 1s shifts in eight crystalline hydroxides and oxyhydroxides, r²SCAN's were 14% (0.16 eV) off on average, mostly too small, which passes our bar of 25%. LAK's and HSE06's were 12% off. In amorphous InGaZnO₄, ZnGa₂O₄ and ZnAl₂O₄, seven separations of O 1s from a metal's line, less the same in that metal's own oxide, were 92% (0.23 eV) off in r²SCAN, which misses that bar, though the sources themselves scatter by 0.1 to 0.3 eV. The shifts of metal–metal bonds in GaSe and InSe had the right sign and were 33% too small, but are too few for a test. No shift at a vacancy or a hydride was checked.", "series": "XPS shifts: added H atoms in amorphous In–Ga–Zn oxide (In:Ga:Zn = 3:1:2)", "cell": {"name": "cell 2, site 148", "atoms_with_no_defect": "In36 Ga12 Zn24 O96", "side_Å": 12.87, "film's_density_g/cm³": 6.19}, "charge": "−1", "hydrogen_is": "a hydroxyl", "atoms_within_4_Å_of_the_defect_or_described_below,_by_their_numbers_in_this_cell,_xyz_in_Å": "H 168: 0.00 0.00 0.00; O 162: -0.30 0.83 -0.44; O 144: 0.27 -1.05 1.29; Zn 61: -1.33 1.40 1.21; Ga 39: 1.22 1.97 -0.50; Zn 67: 0.39 -0.14 -2.65; O 149: 1.97 0.63 -1.80; O 148: -2.50 -0.25 1.21; In 21: 0.76 -2.70 0.04; Ga 37: -1.37 -1.60 1.87; O 135: 2.45 1.25 0.76; O 128: 0.07 -2.08 -2.01; In 18: 1.71 0.24 2.47; O 161: -0.26 1.25 2.85; Zn 48: 3.14 -0.24 -0.46; O 105: 2.70 -1.92 0.25; O 160: -2.25 2.61 0.00; O 117: 0.52 3.35 0.90; O 166: -1.83 -2.95 0.69; O 79: -0.89 1.25 -3.31; In 7: -2.51 1.78 -2.09; In 11: -3.61 -1.58 -0.05; O 130: 1.38 3.32 -1.71", "about_this_form": ["In r²SCAN this form's highest filled level lies over the conduction edge or within 0.3 eV of it, so in a larger cell the band may take its electrons.", "Its H is bonded as at charge +1, and metals nearby trap the two further electrons. Except in Ga-rich films with no In, such forms nearly always lie over their site's form at +1 in HSE06, even with the Fermi level at the conduction edge.", "The film doesn't go back once this defect is undone, so its changes include a lasting rearrangement."], "atoms": [{"line": "O 1s of atom 162", "is": "a hydroxyl's O", "neighbours_(and_how_many_O_each_metal_has)": "Ga at 1.91 Å (5 O), Zn at 2.02 Å (4 O); H at 0.989 Å", "from_the_defect_Å": 0.99, "in_the_perfect_film": "Ga at 1.86 Å (5 O), Zn at 1.98 Å (4 O), Zn at 2.16 Å (5 O), In at 2.21 Å (5 O)", "moved_from_there_Å": 0.39, "initial-state_shift_in_r²SCAN_eV": 0.41, "of_which_the_change_from_the_perfect_film_eV": 0.79, "shift_with_the_hole_eV": {"r²SCAN": 1.2, "LAK": 1.31, "HSE06": 1.2}}, {"line": "In 3d of atom 7", "is": "a metal with a share of the trapped electrons", "neighbours": "O at 2.09, 2.23 and 2.27 Å; nearest metal In at 2.90 Å", "from_the_defect_Å": 3.72, "in_the_perfect_film": "O at 2.07, 2.14, 2.21, 2.22 and 2.23 Å; nearest metal Zn at 3.12 Å", "moved_from_there_Å": 0.44, "s_electrons_gained_in_r²SCAN": 0.2, "initial-state_shift_in_r²SCAN_eV": 0.29, "of_which_the_change_from_the_perfect_film_eV": 0.05, "shift_with_the_hole_eV": {"r²SCAN": -0.38, "LAK": -0.41, "HSE06": -0.44}}], "other_atoms_within_4_Å": {"columns": "the atom (and its neighbours), its distance from the defect in Å, its initial-state shift in r²SCAN, and the change in that from the perfect film, in eV", "rows": ["O 144 (In2Ga) 1.69 0.12 0.31", "Zn 61 (4 O) 2.28 0.33 0.37", "Ga 39 (5 O) 2.38 -0.23 0.13", "Zn 67 (4 O, was 5 O) 2.69 -0.14 0.11", "O 149 (GaZn3) 2.74 -0.57 0.11", "O 148 (In2GaZn) 2.79 0.65 0.09", "In 21 (5 O) 2.81 0.20 0.10", "Ga 37 (4 O) 2.82 0.29 0.17", "O 135 (InGaZn2) 2.85 0.26 0.01", "O 128 (In3Zn) 2.90 0.28 0.07", "In 18 (6 O) 3.02 0.10 0.05", "O 161 (In3Zn) 3.12 0.24 0.18", "Zn 48 (4 O) 3.19 -0.04 0.01", "O 105 (In2Zn) 3.32 -0.35 -0.04", "O 160 (In2Zn2) 3.44 0.06 0.18", "O 117 (In2GaZn) 3.50 -0.01 0.02", "O 166 (In2Ga) 3.54 0.64 0.13", "O 79 (InGaZn) 3.65 -0.30 0.00", "In 11 (6 O) 3.94 0.87 0.00", "O 130 (In2Ga) 3.98 -0.59 -0.19"]}, "initial-state_shifts_in_r²SCAN_of_the_cell's_95_O_other_than_a_hydroxyl's": {"mean_change_from_the_perfect_film_of_the_12_within_4_Å_eV": 0.07, "greatest_eV": {"here": 0.71, "at_the_same_sites_in_the_perfect_film": 1.02}, "number_over_+0.8_eV": {"here": 0, "at_the_same_sites_in_the_perfect_film": 1}}, "rough_addition_to_the_shifts_beside_the_defect_if_it_were_alone,_with_no_background_or_free_carriers,_as_a_point_charge_in_the_film's_calculated_static_permittivity_eV": -0.19, "mean_seconds_for_one_hole_on_16_vCPUs,_with_the_last_two_starting_from_r²SCAN's_orbitals": {"the start in PBEsol": 199, "r²SCAN": 318, "LAK": 403, "HSE06": 2204}, "run_times": ["r²SCAN ground state, with core levels and field gradients, in VASP, 2 runs (168 to 169 atoms): 549 to 618 s each on 16 vCPUs (AMD EPYC, Intel Xeon).", "single points with a core hole in r²SCAN, then LAK, then HSE06, in VASP, 2 runs (169 atoms): 2,463 to 3,789 s each on 16 vCPUs (Intel Xeon).", "LAK ground state, with core levels and field gradients, in VASP (169 atoms): 941 s on 16 vCPUs (AMD EPYC).", "HSE06 ground state, with core levels and field gradients, in VASP (169 atoms): 2,563 s on 16 vCPUs (AMD EPYC)."]}